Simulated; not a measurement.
{"formula": "Cu2NiMn3O8", "space_group": "R-3m", "property": "lattice thermal conductivity", "of": {"temperature_K": 600}, "method": {"name": "the phonons' Boltzmann equation with three-phonon, four-phonon and isotope scattering but none by electrons or spins, and wave-like tunnelling between branches, on forces from r²SCAN+U", "program": "The DFT code, phono3py 4.13 and FourPhonon 1.3, with our own scripts for the force constants", "known_error": "In our test of r²SCAN near 300 K on 7 crystals with such strongly damped phonons, it was typically a factor of 1.4 from the measured value, and mostly too low. None of those was a metal or a magnet, or held hydrogen."}, "notes": ["The crystal is taken as perfectly ordered, and any mixing of its elements on one kind of site, as in a solid solution, would usually lower the conductivity, and greatly if their masses differ widely.", "The conductivity is a mean over directions, for the perfect lattice as it is at 0 K, whether or not that survives to this temperature.", "The force constants were fitted to the forces in 86 randomly displaced supercells, without the long-range forces of Born charges, which need a gap.", "The forces are those of the ferrimagnetic state that was calculated, at 0 K. Heat that the spins carry is left out, and so is their scattering of phonons. That scattering would lower the lattice's part, above all where the spins are disordered.", "The strongest bonds set the cubic forces' share, which says little of a loosely held atom.", "The carriers' medians are weighted by the heat that each mode carries, and that of the free path needn't be the product of the other two. These medians follow whichever modes still carry the heat, so more scattering can raise them.", "Branches are counted from the lowest at each wavevector.", "The phonons' mesh has 729 wavevectors, and a listed mode's share of the heat is that of all its equivalent wavevectors together. The modes nearest Γ also stand for the longer waves that the mesh misses, so their shares, and those of the lowest frequencies, depend on the mesh.", "Tunnelling between branches is in the conductivity, and is left out of the shares of the heat and of the medians.", "An element's sites are numbered in the order in which the structure lists them.", "The heat capacity and the diffusivity too are the vibrations' alone.", "The supercells' electrons are smeared by 0.2 eV, which weakens any anomaly that comes from the Fermi surface.", "Wavevectors q are in the reciprocal axes of the conventional cell.", "The remaining notes are on the crystal's structure and ground state.", "r²SCAN binds monovalent Cu in oxides too weakly against divalent Cu and the metal, by about 0.1 eV for each Cu atom in our test against measurement. So it makes Cu₂O unstable against CuO and Cu, though the real one is stable.", "r²SCAN+U can choose the wrong magnetic order, or give one to a crystal that really has none."], "caution": "Some of these results are doubtful; see the notes after them.", "structure": {"cell": {"a": 5.85, "c": 14.414}, "sites": [["Cu", "6c", 0, 0, 0.3765], ["Ni", "3a", 0, 0, 0], ["Mn", "9d", 0.5, 0, 0.5], ["O", "6c", 0, 0, 0.24], ["O", "18h", 0.1517, 0.8483, 0.0938]], "relaxed_in": "r²SCAN+U (U = 2.4 eV on Ni and 1.7 eV on Mn)", "starting_structure": "a calculated one from the Materials Project"}, "values": {"conductivity_W_per_m_K": 2.8, "conductivity_by_axis_W_per_m_K": {"a": 2.6, "b": 2.6, "c": 3.1}, "isotopically_pure_conductivity_W_per_m_K": 2.8, "conductivity_in_100_nm_grains_W_per_m_K": 2.4, "conductivity_by_axis_within_one_100_nm_grain_W_per_m_K": {"a": 2.3, "b": 2.3, "c": 2.4}, "frequency_below_which_heat_is_carried_in_100_nm_grains_cm-1": {"50%": 82, "90%": 247}, "percent_of_heat_by_the_lowest_three_branches_in_100_nm_grains": 72, "lattice_thermal_diffusivity_mm2_per_s": 0.74, "isochoric_heat_capacity_MJ_per_m3_K": 3.8, "heat_carriers": {"median_free_path_nm": 11, "median_speed_km_per_s": 3.0, "median_lifetime_ps": 2.7, "percent_of_heat_capacity_that_carries_half_the_heat": 0.56}, "frequency_below_which_heat_is_carried_cm-1": {"50%": 71, "90%": 218}, "percent_of_heat_by_frequency_cm-1": {"0 to 50": 31, "50 to 100": 38, "100 to 150": 11, "150 to 200": 8, "200 to 250": 5, "250 to 300": 1, "300 to 350": 1, "350 to 400": 1, "over 400": 5}, "percent_of_heat_by_branch": {"1": 24, "2": 25, "3": 28, "4": 1, "5": 0, "6": 0, "7 to 42": 21}, "modes_that_carry_the_most_heat": [{"branch": 3, "at": "q = (0, 0, 1/3)", "equivalent_wavevectors": 2, "frequency_cm-1": 54, "speed_km_per_s": 6.8, "lifetime_ps": 17, "percent_of_heat": 5.8}, {"branch": 1, "at": "q = (1/9, 0, 0)", "equivalent_wavevectors": 6, "frequency_cm-1": 21, "speed_km_per_s": 3.0, "lifetime_ps": 31, "percent_of_heat": 5.4}, {"branch": 3, "at": "q = (1/9, 0, 0)", "equivalent_wavevectors": 6, "frequency_cm-1": 49, "speed_km_per_s": 6.5, "lifetime_ps": 6.0, "percent_of_heat": 4.8}, {"branch": 3, "at": "q = (1/9, 0, 1/3)", "equivalent_wavevectors": 6, "frequency_cm-1": 71, "speed_km_per_s": 6.3, "lifetime_ps": 6.8, "percent_of_heat": 4.7}, {"branch": 3, "at": "q = (0, 1/9, 1/3)", "equivalent_wavevectors": 6, "frequency_cm-1": 67, "speed_km_per_s": 6.2, "lifetime_ps": 5.3, "percent_of_heat": 3.5}, {"branch": 2, "at": "q = (0, 0, 1/3)", "equivalent_wavevectors": 2, "frequency_cm-1": 22, "speed_km_per_s": 2.9, "lifetime_ps": 38, "percent_of_heat": 2.3}, {"branch": 1, "at": "q = (0, 0, 1/3)", "equivalent_wavevectors": 2, "frequency_cm-1": 22, "speed_km_per_s": 2.9, "lifetime_ps": 38, "percent_of_heat": 2.3}, {"branch": 2, "at": "q = (0, 1/9, 1/3)", "equivalent_wavevectors": 6, "frequency_cm-1": 38, "speed_km_per_s": 3.4, "lifetime_ps": 11, "percent_of_heat": 2.2}], "heat_capacity_weighted_anharmonic_linewidth_percent_of_frequency": 6.1, "cubic_forces_at_classical_thermal_displacements_percent_of_harmonic": 24, "four_phonon_percent_of_heat_carrying_phonons_scattering": 9, "tunnelling_percent_of_conductivity": 23}, "ground_state": {"method": "r²SCAN+U", "program": "dft", "energy_above_hull_meV_per_atom": 12, "magnetic_order": "ferrimagnetic"}, "notes_on_the_results": {"notes": ["In r²SCAN+U the crystal has no gap, or one of under 0.1 eV. Heat that electrons carry, which is most of a good metal's, is left out, and so is their scattering of phonons. In our test, InAs, InSb and black phosphorus, whose calculated gaps are under 0.1 eV, came within 13% of their measured conductivities. Cu, TiC and θ-TaN came within 15% of the lattice's part in published calculations that have that scattering, but W was 4 times as high. Al was about 2 to 3.5 times as high as published even without it. TiN, HfN, TaC and NbC, which were checked for their high values, were 4 to 9 times as high as published lattice parts.", "The conductivity would be 8% higher without four-phonon scattering, and 1% lower in the relaxation-time approximation.", "Our own correction for the longest sound waves, which phono3py's mesh samples poorly, gives 12% of the conductivity.", "The grains' walls are taken to scatter every phonon. The conductivity in grains includes 0.64 W/(m K) of tunnelling, which was calculated again with the walls' scattering added to the modes' widths. The values by axis within one grain include tunnelling.", "Tunnelling isn't calculated again for the mean values without four-phonon scattering and with one isotope of each element, but is held at 0.64 W/(m K).", "By the fitted force constants, the lowest optical mode at Γ is 143 cm⁻¹, moving the atoms mostly perpendicular to c, with 96% of its kinetic energy on Cu; and the lowest mode of the waves that double the cell, at q = (0, 0, 3/2), is 77 cm⁻¹, moving the atoms mostly perpendicular to c, with 41% of its kinetic energy on Mn, 34% on Cu and 24% on O (17% on O2). A mode can be low because its atoms are heavy, so these shares needn't show which atom is held most loosely.", "At 600 K its phonons are strongly damped. Heat then also shifts their frequencies, which is left out, and can change the value by a third or more.", "A separate calculation of its harmonic spectrum, by frozen waves, found no imaginary mode at its own wavevectors.", "The remaining notes are on the crystal's structure and ground state.", "The crystal comes out as a metal with its U, which suits insulators: a U favours moments, and an order of charges or orbitals that would open a gap can be missed."]}, "run_times": {"this_property": ["Drawing of randomly displaced supercells: 2 s on 4 vCPUs (AMD EPYC).", "r²SCAN+U single point, 90 runs (spin-polarised): from 43 s (42 atoms, 50 k-points) to 4.7 min (70 atoms, 72 k-points) on 16 vCPUs, summing to 2.6 h.", "phono3py and FourPhonon, phonon Boltzmann transport with three-phonon scattering and randomly sampled four-phonon processes, after a fit of force constants to given forces (14 atoms, 729 three-phonon q-points): 20 min on 16 vCPUs (AMD EPYC).", "Together these used 48 vCPU-hours."]}}